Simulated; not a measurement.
{"formula": "V3AlH3", "space_group": "Pm-3n", "property": "relaxed structure and formation energy", "method": {"name": "r²SCAN", "program": "dft", "known_error": "On compounds other than oxides and halides in our tests, it missed measured formation enthalpies by 0.06 eV per atom and volumes by 1.6% on average. Its competing phases and elements may have used any of our builds. Put on one zero, their energies agreed within 0.13 meV per atom in nine of ten, but about one magnetic run in fifty ended in another state."}, "notes": ["A learned potential took the relaxation's first steps, and DFT finished it. No distortion of lower symmetry was looked for, except any that an order of spins or orbitals brings, so the crystal may be unstable against one.", "In our tests the cohesive energies of 22 transition metals missed by 0.4 eV per atom on average, and a compound carries its elements' errors in proportion.", "The states at the Fermi level are averaged over about 0.1 eV.", "The formation energy leaves out zero-point energy, which matters with so much hydrogen.", "The formation energy is relative to bcc V, fcc Al and H₂ molecules.", "Our list of phases has no other structure of this formula, so none was compared."], "structure": {"cell": {"a": 4.988}, "sites": [["V", "6c", 0.25, 0, 0.5], ["Al", "2a", 0, 0, 0], ["H", "6d", 0.25, 0.5, 0]], "relaxed_in": "r²SCAN", "before_relaxation": {"source": "a calculated one from the Alexandria database", "space_group": "Pm-3n", "cell": {"a": 5.012}, "sites": [["V", "6c", 0.25, 0, 0.5], ["Al", "2a", 0, 0, 0], ["H", "6d", 0.25, 0.5, 0]]}}, "values": {"formation_energy_eV_per_atom": -0.298, "energy_above_hull_meV_per_atom": 3, "cohesive_energy_eV_per_atom": 3.81, "band_gap_eV": 0.0, "states_at_fermi_level_per_eV_per_atom": 0.33, "unenhanced_sommerfeld_coefficient_mJ_per_K2_per_mol_of_atoms": 0.78, "density_g_per_cm3": 4.89, "volume_Å3_per_atom": 8.86, "magnetic_order": "none", "dimensions_of_bonding": 3, "is_polar": false, "nearest_neighbours_Å": {"V–H": 1.76, "V–Al": 2.79}, "neighbours": {"V": "4 H at 1.76 Å, 10 V (2 at 2.49 and 8 at 3.05 Å) and 4 Al at 2.79 Å [VH₄ tetrahedron, angles 90 to 120°]", "Al": "12 V at 2.79 Å", "H": "4 V at 1.76 Å"}, "lowest_mixture_of_other_formulas": [{"formula": "VH2", "space_group": "I4/mmm", "share_of_atoms": 0.429, "formation_energy_eV_per_atom": -0.282, "structure_is_from": "the Materials Project"}, {"formula": "VAl", "space_group": "P2_1/m", "share_of_atoms": 0.286, "formation_energy_eV_per_atom": -0.351, "structure_is_from": "OQMD"}, {"formula": "VH", "space_group": "Cccm", "share_of_atoms": 0.286, "formation_energy_eV_per_atom": -0.279, "structure_is_from": "OQMD"}], "energy_above_that_mixture_meV_per_atom": 3}, "notes_on_the_results": {"notes": ["The hull is built from a list of measured and predicted phases of these elements, in the same method. Most of those were relaxed by a learned potential and then loosely by DFT, which in a few left the potential's cell as it was. Where a further search of such a phase's structure and magnetic order ended lower and lowers the hull, that result counts.", "Through its 4 H, V shares edges with 2 V, and corners with 8 V (V–H–V 120°). That count leaves out Al.", "The relaxed crystal is itself among the listed phases, one from Alexandria.", "No lower state came from starting with parallel spins."]}, "run_times": {"relaxation_and_ground_state": ["The learned potential PET-OMat, first guess at the structure, which DFT may not use (14 atoms): 8 s on 4 vCPUs (Intel Xeon).", "r²SCAN single point, 5 runs (14 atoms): from 6 s (5×5×5 k-mesh, spin-polarised) to 12 s (686 k-points) on 4 vCPUs (Intel Xeon), summing to 45 s.", "r²SCAN relaxation (14 atoms, 500 k-points, 6 steps): 8 s on 16 vCPUs (Intel Xeon).", "r²SCAN single point with band energies (14 atoms, 500 k-points, bands at 100 k-points): 15 s on 4 vCPUs (Intel Xeon).", "Together these used 6.7 vCPU-minutes."]}}